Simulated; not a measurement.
{"title": "Dissociative adsorption, on bare amorphous Al₂O₃: SiMe₃(NMe₂) dissociates at its bond to NMe₂", "sort": "dissociative adsorption", "process": "Steps of this sort occur in an inhibitor's adsorption for area-selective deposition. These molecules and this surface are one of many combinations that were calculated for comparison, and need not be a working process.", "equation": "SiMe₃(NMe₂) → SiMe₃* + NMe₂*", "notation": "A star marks what is bound to the surface. Me is methyl and NMe₂ is dimethylamido.", "surface": "bare amorphous Al₂O₃", "molecules": ["SiMe₃(NMe₂), (dimethylamino)trimethylsilane (DMATMS)"], "series": [{"series": "on several surfaces: SiMe₃(NMe₂) dissociates at its bond to NMe₂", "what_changes": "the surface", "here": "bare amorphous Al₂O₃"}], "method": {"slab": "The slab was cut from a glass that the learned potential PET-MAD-S 1.6 quenched from the melt, and that r²SCAN+rVV10 relaxed to zero stress. Its lower part is held, and carries three split water molecules. That potential placed the water, and annealed the slab, and r²SCAN+rVV10 then chose among several forms. This is one patch of 1.1 nm² of one glass, whose sites differ from each other and from other patches'. For this record DFT relaxed all but the 52 held atoms of the slab's 99 (Al₃₆H₆O₅₇), in a periodic cell of 10.36 by 10.70 Å at 90° (1.11 nm²) that is 27.5 Å high. Any DFT that went into making the slab beforehand, as for its lattice constants, was done in our DFT code, another plane-wave PAW code.", "dft": "Plane-wave PAW DFT in VASP 6.6.1, with a cutoff of 500 eV, the Γ point alone, Gaussian smearing of 0.01 eV and a dipole correction. Each gas is one molecule in a box, at the same cutoff. The PAW datasets are VASP's Al, C_GW_new, H_GW, N_GW_new, O_GW_new and Si, whose projectors are applied in real space on slabs. Structures were converged on r²SCAN+rVV10's own forces, to 0.03 eV/Å unless a doubt says otherwise, by our optimiser, in which a learned potential only chooses the next point. Each energy is then a single point from a fresh start, with its total moment held at a whole number. Where a closed shell on a slab had orbitals that polarise easily, or a narrow gap, a start with opposed moments was tried too, and a triplet if that won, if the gap was narrow or, in r²SCAN+rVV10, if one atom had filled and empty levels close together. A molecule with a small gap was tried at other total moments. Other methods began from r²SCAN+rVV10's moments, and on a slab kept an open shell's total. The lowest state is given, and that search can miss a lower one. The values in HSE06-D3(BJ), rev-vdW-DF2 and RPBE are such single points on r²SCAN+rVV10's structures, and not those methods' own minima or saddles. RPBE has no dispersion term, so can put a state that dispersion binds, as it does a large adsorbed molecule, far too high. Short launches in RPBE start each run, seed its spins, and print the charges of r²SCAN+rVV10's orbitals, which they then hold still. Their energies and forces, of which VASP can warn, aren't used.", "search": "Paths were searched with the potential PET-MAD (PET-MAD-S 1.6, learned from r²SCAN without spin), with D3(BJ) added. From 8 choices of reacting atoms it relaxed 224 poses with the bonds half made, tried to climb from 33 of them to saddles, and drove the bonds from 20 other starts, and found 18 paths, repeats included. The choices were of these sorts: with the molecule's Si brought to an O atom bonded to two Al, and its N to an Al atom bonded to three O, across the bond between those; with the molecule's Si brought to an O atom bonded to two Al, and its N to an Al atom bonded to three O; with the molecule's Si brought to an O atom bonded to three Al, and its N to an Al atom bonded to three O; with the molecule's Si brought to an O atom bonded to two Al, and its N to an Al atom bonded to four O; with the molecule's Si brought to an O atom bonded to two Al, and its N to an Al atom bonded to four O, across the bond between those; with the molecule's Si brought to an O atom bonded to three Al, and its N to an Al atom bonded to three O, across the bond between those; with the molecule's Si brought to an O atom bonded to two Al, and its N to an Al atom bonded to five O, across the bond between those; with the molecule's Si brought to an O atom bonded to two Al, and its N to an Al atom bonded to one Al and four O. A second learned potential made 183 further searches for saddles and relaxed 200 poses of the adsorbed gas. 5 of the lowest paths were then tried in DFT. The record gives one that runs downhill from the gas if there is one, and otherwise the lowest, preferring those without side reactions. Each saddle has a negative curvature in DFT, and was followed down on both sides. A lower path, or another reaction altogether, may exist. Any barrier between the gas and the path's start wasn't searched for in DFT.", "zero_point_terms": "They are harmonic, from the vibrations of 12 atoms at and around the reacting bonds, with all the others held. Each is for r²SCAN+rVV10's own states, and needn't suit a method whose value is between others. None is given for a value whose free molecule isn't wholly among those atoms. DFT's are from central differences of 0.03 Å, which soften the turning of an X–H, so that a free H₂'s or HF's reads up to about 200i cm⁻¹. "}, "known_errors": ["This sort of step missed our check against measurements. Against 2 measured activation energies of water's and methanol's sticking on Si(001), with zero-point terms added, r²SCAN+rVV10 was off by 0.45 eV on average (123% of their mean size), and too low in each. On the same structures the error was 0.27 eV (74%) in HSE06-D3(BJ), 0.33 eV (92%) in rev-vdW-DF2, 0.15 eV (40%) in RPBE. An apparent activation energy of sticking is only a rough measure of the saddle's energy from the gas. No precursor was checked. These checks, and any counts of repeated searches, are from calculations in our DFT code, another code. On our DFT code's structures for 81 cases, VASP's barriers and energies differed from that code's by a mean 0.016 eV in r²SCAN+rVV10 (1.4% of their mean size), by 0.009 eV or less in HSE06-D3(BJ) and RPBE (under 1%), and by 0.031 eV in rev-vdW-DF2 (3%). In the 38 quickest of 64 cases that were repeated whole, r²SCAN+rVV10's values differed by a median 0.013 eV (1%). But three of those searches ended with another path or site, and had values up to fourfold, or 1.5 eV, apart.", "In 97 random steps of this kind, searched with one potential, a second search with twice the tries found a path more than 0.1 eV lower, or one with no barrier, in 16, where barriers averaged 0.9 eV. Three slower ones hadn't ended, and neither search can find a mechanism that wasn't among its routes.", "In our DFT code, a finer k-mesh moved barriers and reaction energies by under 0.01 eV on average (under 1%), and by 0.17 eV at most.", "Energies are electronic ones, extrapolated to no smearing, with no zero-point, thermal or entropy terms and no spin–orbit coupling. They hold for this slab and coverage, and the slab's size wasn't varied for this case."], "reacting_bonds": {"site_and_mechanism": "with the molecule's Si brought to an O atom bonded to two Al, and its N to an Al atom bonded to three O, across the bond between those", "bonds_to_form": ["Si100–O71", "N114–Al88"], "bonds_to_break": ["Si100–N114"], "bonds_free_to_break_or_stay": ["O71–Al88"]}, "outcome": "One saddle was found on the path.", "values": [{"quantity": "barrier", "definition": "The energy of the saddle less that of the path's start.", "eV": {"r²SCAN+rVV10": 0.43, "HSE06-D3(BJ)": 0.37, "rev-vdW-DF2": 0.41, "RPBE": 0.61}}, {"quantity": "saddle's energy from the gas", "definition": "The energy of the saddle less that of the reactants apart. It's negative where the saddle lies below the gas's level.", "eV": {"r²SCAN+rVV10": -1.54, "HSE06-D3(BJ)": -1.61, "rev-vdW-DF2": -1.4, "RPBE": -0.16}, "agreement": "The slab's 3 methods with dispersion agree on the sign, and span 0.21 eV, or 14% of r²SCAN+rVV10's value. RPBE, without dispersion, has the same sign as r²SCAN+rVV10."}, {"quantity": "reverse barrier", "definition": "The energy of the saddle less that of the path's end.", "eV": {"r²SCAN+rVV10": 0.66, "HSE06-D3(BJ)": 0.69, "rev-vdW-DF2": 0.64, "RPBE": 0.59}}, {"quantity": "adsorption energy", "definition": "The energy of the path's start less that of the reactants apart. It's negative where the gas binds, before it reacts. Only places near the reacting sites were searched.", "eV": {"r²SCAN+rVV10": -1.97, "HSE06-D3(BJ)": -1.98, "rev-vdW-DF2": -1.82, "RPBE": -0.78}, "agreement": "The slab's 3 methods with dispersion agree on the sign, and span 0.16 eV, or 8% of r²SCAN+rVV10's value. RPBE, without dispersion, has the same sign as r²SCAN+rVV10."}, {"quantity": "reaction energy", "definition": "The energy of the path's end less that of the reactants apart. It's negative where the step releases energy. The product is the minimum in which this path ends, and may not be the lowest.", "eV": {"r²SCAN+rVV10": -2.2, "HSE06-D3(BJ)": -2.3, "rev-vdW-DF2": -2.05, "RPBE": -0.75}, "agreement": "The slab's 3 methods with dispersion agree on the sign, and span 0.25 eV, or 11% of r²SCAN+rVV10's value. RPBE, without dispersion, has the same sign as r²SCAN+rVV10."}, {"quantity": "reaction energy to the lowest product found", "definition": "The same equation's energy, to the lowest product of a separate search over sites and conformers, which a learned potential proposed and DFT relaxed. No path to that product was calculated. This case's series take this value. Its route or site, before it relaxed: with the molecule's Si brought to an O atom bonded to two Al, and its N to an Al atom bonded to one Al and four O. In it O71 is bonded to Si100, Al88 and Al89; Al75 is bonded to O77, N114, O90 and O79; Si100 is bonded to O71, C101, C105 and C109; N114 is bonded to C115, C113 and Al75.", "eV": {"r²SCAN+rVV10": -2.7, "HSE06-D3(BJ)": -2.81, "rev-vdW-DF2": -2.61, "RPBE": -1.33}, "agreement": "The slab's 3 methods with dispersion agree on the sign, and span 0.20 eV, or 7% of r²SCAN+rVV10's value. RPBE, without dispersion, has the same sign as r²SCAN+rVV10."}], "notes": ["No rate is given, since the barrier or the vibrations that were calculated don't support one.", "HSE06-D3(BJ)'s exact exchange is on VASP's coarser grid (PRECFOCK = Fast). "], "states": {"about": "All of these are r²SCAN+rVV10's, unless a key names another method. An atom's number is its place in the cell, and a bonded neighbour is any atom within about 1.3 times the sum of the covalent radii, which at a saddle can be a mere contact. Energies count from the surface before the step, with any arriving gas far away. An imaginary wavenumber is from DFT's curvature along a direction that the optimiser's model gave, so its size is roughly a lower limit. A slab's gap and edges are those of the whole thin slab at its k-points, surface states and underside included, so they aren't the material's own. Where a molecule has no bound empty level, its LUMO is a state of its box. The dipole is the whole cell's, and is positive where its positive end is on top. Bader's charges are from VASP's smooth valence density, in basins that critic2 found, and in tests lay up to 0.23 e from those of our DFT code (about 6% of Si's, and 10% of H's). ", "in_order": [{"state": "the surface before the step", "is": "a minimum", "lengths_Å": {"O71–Al88": 1.67}, "bonded_neighbours_Å": {"O71": "Al88 1.67, Al89 1.77", "Al88": "O71 1.67, O82 1.68, O61 1.76"}, "bader_charges_e": {"O71": -1.61, "Al88": 2.44}, "gap_eV": {"r²SCAN+rVV10": 4.3, "HSE06-D3(BJ)": 5.36}, "band_edges_from_the_vacuum_eV": {"r²SCAN+rVV10": {"highest_filled": -7.2, "lowest_empty": -2.9}, "HSE06-D3(BJ)": {"highest_filled": -8.05, "lowest_empty": -2.69}}, "dipole_e_Å": -0.66}, {"state": "the arriving gas", "is": "a molecule of SiC₅H₁₅N", "lengths_Å": {"Si100–N114": 1.73}, "bonded_neighbours_Å": {"Si100": "N114 1.73, C101 1.87, C105 1.87, C109 1.88", "N114": "C113 1.45, C115 1.45, Si100 1.73"}, "bader_charges_e": {"Si100": 2.87, "N114": -1.52}, "homo_lumo_gap_eV": {"r²SCAN+rVV10": 4.74, "HSE06-D3(BJ)": 5.12}}, {"state": "the path's start", "is": "a minimum", "energy_eV": -1.97, "lengths_Å": {"Si100–O71": 3.22, "N114–Al88": 2.0, "Si100–N114": 1.84, "O71–Al88": 1.7}, "bonded_neighbours_Å": {"O71": "Al88 1.70, Al89 1.76", "Al88": "O71 1.70, O82 1.71, O61 1.81, N114 2.00", "Si100": "N114 1.84, C105 1.86, C101 1.86, C109 1.87", "N114": "C113 1.49, C115 1.49, Si100 1.84, Al88 2.00"}, "bader_charges_e": {"O71": -1.62, "Al88": 2.46, "Si100": 2.84, "N114": -1.56, "sum over the atoms from the gas": 0.03}, "gap_eV": {"r²SCAN+rVV10": 4.13, "HSE06-D3(BJ)": 5.17}, "dipole_e_Å": 0.18}, {"state": "the saddle", "is": "a saddle", "energy_eV": -1.54, "lengths_Å": {"Si100–O71": 1.88, "N114–Al88": 1.88, "Si100–N114": 2.09, "O71–Al88": 1.77}, "angles_deg": {"N114–Si100–O71": 77, "Al88–O71–Si100": 102, "Si100–N114–Al88": 91, "O71–Al88–N114": 86}, "bonded_neighbours_Å": {"O71": "Al88 1.77, Al89 1.83, Si100 1.88", "Al88": "O82 1.70, O71 1.77, O61 1.79, N114 1.88", "Si100": "O71 1.88, C101 1.88, C109 1.92, C105 1.92, N114 2.09", "N114": "C113 1.47, C115 1.48, Al88 1.88, Si100 2.09"}, "bader_charges_e": {"O71": -1.65, "Al88": 2.46, "Si100": 2.87, "N114": -1.52, "sum over the atoms from the gas": 0.02}, "gap_eV": {"r²SCAN+rVV10": 3.24, "HSE06-D3(BJ)": 4.07}, "dipole_e_Å": -0.41}, {"state": "the path's end", "is": "a minimum", "energy_eV": -2.2, "lengths_Å": {"Si100–O71": 1.71, "N114–Al88": 1.8, "Si100–N114": 3.51, "O71–Al88": 1.84}, "bonded_neighbours_Å": {"O71": "Si100 1.71, Al88 1.84, Al89 1.93", "Al88": "O82 1.75, O61 1.79, O71 1.84, N114 1.80", "Si100": "O71 1.71, C101 1.86, C109 1.86, C105 1.87", "N114": "C113 1.44, C115 1.45, Al88 1.80"}, "bader_charges_e": {"O71": -1.68, "Al88": 2.47, "Si100": 2.9, "N114": -1.52, "sum over the atoms from the gas": 0.04}, "gap_eV": {"r²SCAN+rVV10": 2.64, "HSE06-D3(BJ)": 3.54}, "dipole_e_Å": -0.07, "other_bonds_since_the_reactants": "Al58–O82 formed"}]}, "structures": {"about": "Positions in Å of the reacting groups and the atoms that hold them, with the vacuum along +z. The slab is periodic in its plane, so two bonded atoms may be printed a cell apart. The minima and saddles are r²SCAN+rVV10's.", "the path's start": "O61 11.08 5.56 14.86; O71 8.78 6.80 16.09; O82 11.52 8.14 15.49; Al88 10.47 6.87 15.95; Al89 7.74 5.75 15.13; Si100 10.08 7.41 18.97; C101 9.98 9.11 18.24; H102 9.28 9.14 17.40; H103 9.62 9.81 19.01; H104 10.95 9.47 17.88; C105 8.40 6.66 19.26; H106 7.83 7.32 19.92; H107 8.45 5.68 19.75; H108 7.87 6.57 18.31; C109 11.02 7.44 20.58; H110 11.24 6.43 20.96; H111 10.39 7.93 21.34; H112 11.96 7.99 20.52; C113 12.49 6.56 18.00; N114 11.03 6.36 17.80; C115 10.73 4.91 17.98; H116 12.73 7.63 17.90; H117 13.05 6.02 17.23; H118 12.81 6.20 18.98; H119 9.69 4.72 17.71; H120 10.92 4.60 19.02; H121 11.37 4.32 17.32", "the saddle": "O61 11.07 5.55 14.84; O71 8.77 6.72 16.18; O82 11.44 8.18 15.32; Al88 10.51 6.87 15.90; Al89 7.68 5.69 15.13; Si100 8.67 6.90 18.05; C101 8.69 8.78 18.10; H102 7.68 9.16 17.88; H103 8.98 9.18 19.08; H104 9.36 9.22 17.35; C105 6.87 6.25 17.91; H106 6.37 6.24 18.88; H107 6.83 5.21 17.56; H108 6.26 6.86 17.23; C109 8.87 6.27 19.85; H110 8.67 5.19 19.93; H111 8.08 6.77 20.43; H112 9.82 6.47 20.34; C113 11.64 7.39 18.48; N114 10.71 6.53 17.74; C115 11.02 5.11 18.01; H116 11.46 8.44 18.25; H117 12.68 7.16 18.20; H118 11.55 7.24 19.56; H119 10.31 4.47 17.48; H120 10.95 4.90 19.08; H121 12.03 4.86 17.67", "the path's end": "O61 11.04 5.55 14.83; O71 8.77 6.76 16.20; O82 11.18 8.24 14.87; Al88 10.57 6.93 15.86; Al89 7.66 5.67 15.06; Si100 8.16 7.29 17.70; C101 8.56 9.10 17.86; H102 8.07 9.70 17.09; H103 8.23 9.47 18.84; H104 9.64 9.28 17.80; C105 6.31 7.01 17.75; H106 5.99 7.15 18.79; H107 6.01 5.99 17.48; H108 5.75 7.71 17.12; C109 8.89 6.29 19.08; H110 8.94 5.23 18.82; H111 8.26 6.37 19.98; H112 9.90 6.62 19.34; C113 12.26 7.98 17.94; N114 11.61 6.84 17.32; C115 12.02 5.60 17.93; H116 12.00 8.91 17.43; H117 13.36 7.88 17.93; H118 11.97 8.10 19.00; H119 11.53 4.74 17.46; H120 11.78 5.56 19.01; H121 13.11 5.44 17.84"}, "run_times": ["search for the step's paths with the learned potential PET-MAD and D3(BJ) (121 atoms): 5,599 s on 16 vCPUs (AMD EPYC).", "first guesses at the step's saddles with the learned potential PET-MAD and D3(BJ) (121 atoms): 620 s on 16 vCPUs (AMD EPYC).", "searches for saddles and their ends with a learned potential, and not DFT, 3 runs (121 atoms): 33 to 285 s each on one shared H100.", "turning groups about their bonds, with no energies: 3 s on 4 vCPUs (AMD EPYC).", "relaxations with a learned potential, and not DFT, 2 runs (121 atoms): 40 to 58 s each on one shared H100.", "checks of the proposed structures with the learned potential PET-MAD and D3(BJ), 2 runs (121 atoms): 34 to 420 s each on 8 vCPUs (AMD EPYC).", "r²SCAN+rVV10 relaxation in VASP, with the learned potential PET-MAD choosing the steps, 9 runs (99 to 121 atoms): 165 to 1,286 s each on 32 vCPUs (AMD EPYC, Intel Xeon).", "r²SCAN+rVV10 single point in VASP, after a rough start in RPBE, 12 runs (99 to 121 atoms): 168 to 347 s each on 32 vCPUs (AMD EPYC, Intel Xeon).", "r²SCAN+rVV10 relaxation of a molecule in VASP, with the learned potential PET-MAD choosing the steps (22 atoms): 1,838 s on 8 vCPUs (AMD EPYC).", "r²SCAN+rVV10 single point of a molecule in VASP, after a rough start in RPBE (22 atoms): 244 s on 8 vCPUs (AMD EPYC).", "r²SCAN+rVV10 search for saddles and their ends in VASP, with the learned potential PET-MAD choosing the steps (121 atoms): 5,642 s on 32 vCPUs (AMD EPYC).", "search for the lowest product with the learned potential PET-MAD and D3(BJ) (121 atoms): 947 s on 16 vCPUs (AMD EPYC).", "rev-vdW-DF2 single point in VASP, after a rough start in RPBE, 5 runs (99 to 121 atoms): 140 to 187 s each on 16 vCPUs (AMD EPYC, Intel Xeon).", "RPBE single point in VASP, after a rough start in RPBE, 5 runs (99 to 121 atoms): 124 to 158 s each on 16 vCPUs (AMD EPYC, Intel Xeon).", "HSE06-D3(BJ) single point in VASP, after a rough start in RPBE, 5 runs (99 to 121 atoms): 242 to 1,076 s each on 32 vCPUs (AMD EPYC, Intel Xeon).", "rev-vdW-DF2 single point of a molecule in VASP, after a rough start in RPBE (22 atoms): 774 s on 8 vCPUs (AMD EPYC).", "RPBE single point of a molecule in VASP, after a rough start in RPBE (22 atoms): 470 s on 8 vCPUs (AMD EPYC).", "HSE06-D3(BJ) single point of a molecule in VASP, after a rough start in RPBE (22 atoms): 211 s on 8 vCPUs (AMD EPYC).", "r²SCAN+rVV10 force constants by finite differences in VASP, 4 runs (99 to 121 atoms): 1,212 to 8,270 s each on 32 vCPUs (AMD EPYC, Intel Xeon).", "r²SCAN+rVV10 force constants by finite differences in VASP (22 atoms): 4,132 s on 8 vCPUs (AMD EPYC)."]}